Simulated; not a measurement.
{"formula": "ReCl3", "space_group": "R-3m", "property": "relaxed structure and ground state", "method": {"name": "vdW-DF2", "program": "VASP 6.6.1", "in_general": "The crystal is relaxed with density functional theory in VASP, a plane-wave PAW code, using vdW-DF2, a nonlocal van der Waals functional, with spin. DFT starts from a learned potential's guess (PET-MAD or PET-OMat) where that lies near the starting structure, and from the starting structure too where the guess goes far. A few collinear magnetic orders are tried wherever a moment survives, and the relaxation keeps the starting symmetry unless such an order lowers it. All this is at 0 K, for perfectly ordered crystals, without zero-point energy, spin–orbit coupling or a Hubbard U. VASP gives the energies, forces and stresses, and our own optimiser moves the atoms and the cell, with the stress corrected for the finite cutoff."}, "structure": {"cell": {"a": 10.704, "c": 19.952}, "sites": [["Re", "18h", 0.0772, 0.9228, 0.2723], ["Cl", "18h", 0.1056, 0.8944, 0.1593], ["Cl", "18h", 0.1059, 0.8941, 0.3915], ["Cl", "18h", 0.1544, 0.8456, 0.7252]], "relaxed_in": "vdW-DF2", "starting_structure": "a measured one from the Crystallography Open Database", "before_relaxation": {"space_group": "R-3m", "cell": {"a": 10.33, "c": 20.36}, "sites": [["Re", "18h", 0.0803, 0.9197, 0.2738], ["Cl", "18h", 0.0957, 0.9043, 0.1622], ["Cl", "18h", 0.1041, 0.8959, 0.3898], ["Cl", "18h", 0.1585, 0.8415, 0.7213]]}}, "values": {"volume_Å3_per_atom": 27.49, "density_g_per_cm3": 4.42, "formation_energy_eV_per_atom": -0.924, "band_gap_eV": 0.84, "least_direct_gap_eV": 0.87, "magnetic_order": "none"}, "measured": ["Measured at an unlisted temperature: a = 10.330 Å and c = 20.360 Å (Cotton and Mague, Inorganic Chemistry 3, 1402, 1964; COD 4343759). The relaxed volume is 5.2% larger. In the measured cell, the relaxed fractional coordinates put every atom within 0.19 Å of its measured place."], "notes_on_the_results": {"notes": ["Relaxed ReCl₃: space group R-3m, 24 atoms in the primitive cell, 27.49 Å³ per atom, 4.42 g/cm³", "Neighbours: Re has 5 Cl (4 at 2.32 to 2.48 and 1 at 2.78 Å) and 2 Re at 2.48 Å. Cl1 has 1 Re at 2.32 Å. Cl2 has 2 Re at 2.44 and 2.78 Å (104° apart). Cl3 has 2 Re at 2.48 Å (60° apart).", "The strongest bonds, judged by their lengths, form layers, and the shortest contact between those is Cl–Cl at 3.52 Å.", "DFT ends in this structure both from the starting structure and from a learned potential's guess.", "Formation energy: −0.924 eV per atom, from hcp Re (space group P6_3/mmc) and Cl₂ molecules.", "Magnetism: no moments. No lower state came from starting with parallel or opposed spins.", "Band gap (vdW-DF2): 0.84 eV, indirect, from a point near k = (0.38, 0.38, 0) to the zone-boundary point k = (0, 0, 1.5). The least direct gap is 0.87 eV, at the zone-boundary point k = (0, 0.5, 1). Here k is in the reciprocal axes of the conventional cell."]}, "run_times": {"this_calculation": ["VASP, vdW-DF2 single point, 6 runs (24 atoms): from 58 s (3×3×3 k-mesh, light settings) to 3.5 min (4×4×4 k-mesh) on 32 vCPUs, summing to 13 min.", "The learned potential PET-OMat, finite-difference Hessian to precondition DFT's relaxation, 4 runs (24 atoms): 10 to 11 s each on 4 vCPUs (AMD EPYC), summing to 43 s.", "VASP, vdW-DF2 relaxation, 4 runs (24 atoms): from 4.8 min (3×3×3 k-mesh, 3 steps) to 15 min (3×3×3 k-mesh, 9 steps) on 32 vCPUs (AMD EPYC), summing to 31 min.", "VASP, vdW-DF2 single point with band energies (24 atoms, 50 k-points, bands at 76 k-points): 6.3 min on 32 vCPUs (AMD EPYC).", "Together these used 27 vCPU-hours."]}}